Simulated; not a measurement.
{"formula": "C34H28CaN2O8P2", "space_group": "C2", "property": "effective masses", "method": {"name": "r²SCAN+rVV10 without spin–orbit coupling or phonons, as the bare bands' conductivity masses, averaged over each edge's carriers at 300 K", "program": "The DFT code and BoltzTraP2 26.3.1"}, "notes": ["The layers lie in the bc plane.", "A carrier's mass is the harmonic mean over directions.", "The distance to the next band is the least at one k-point, among the states within 0.1 eV of the edge.", "A density-of-states mass gives the effective density of states at 300 K, and can lie under the conductivity mass where a band isn't parabolic.", "Values are capped at 50 mₑ. A heavier mass is only rough, and the interpolation's noise can make it far too light.", "Coordinates of k are in the reciprocal axes of the conventional cell.", "The remaining notes are on the crystal's structure and ground state.", "The gap in r²SCAN+rVV10 is typically 20 to 30% too narrow, by our tests."], "caution": "Some of these results are doubtful; see the notes after them.", "values": {"electron_mass_mₑ": 5.5, "electron_masses_by_direction_mₑ": {"along b": 2.0, "along c": 22, "normal to the bc plane": "over 50"}, "electron_mass_within_layers_mₑ": 3.7, "electron_density_of_states_mass_mₑ": 5.6, "effective_density_of_conduction_states_at_300_K_per_cm3": 3.3e+20, "conduction_bottom_at": "zone-boundary point k = (0.5, 0.5, −0.5)", "distance_to_the_next_conduction_band_eV": 1.02, "hole_mass_mₑ": 18, "hole_masses_by_direction_mₑ": {"along b": 6.1, "at 29° from the normal to the ab plane": "over 50", "at 7° from [10−1]": "over 50"}, "hole_mass_within_layers_mₑ": 12, "hole_density_of_states_mass_mₑ": 9.9, "effective_density_of_valence_states_at_300_K_per_cm3": 7.8e+20, "valence_top_at": "zone-boundary point k = (1, 0, 0)", "distance_to_the_next_valence_band_eV": 0.11}, "structure": {"cell": {"a": 23.78, "b": 5.708, "c": 12.047, "beta": 112.24}, "sites": [["Ca", "2a", 0, -0.0016, 0], ["C", "4c", 0.0003, 0.9482, 0.5612], ["C", "4c", 0.0218, 0.1382, 0.2828], ["C", "4c", 0.0225, 0.1404, 0.398], ["C", "4c", 0.0237, 0.7619, 0.6401], ["C", "4c", 0.0241, 0.7771, 0.7553], ["C", "4c", 0.144, 0.7388, 0.432], ["C", "4c", 0.1472, 0.2588, 0.9186], ["C", "4c", 0.1453, 0.7392, 0.3176], ["C", "4c", 0.1507, 0.2442, 0.8061], ["C", "4c", 0.1705, 0.4561, 0.9887], ["C", "4c", 0.1695, 0.9246, 0.5091], ["C", "4c", 0.1717, 0.9231, 0.279], ["C", "4c", 0.178, 0.4224, 0.7652], ["C", "4c", 0.1966, 0.1092, 0.4725], ["C", "4c", 0.1973, 0.1069, 0.3576], ["C", "4c", 0.1975, 0.636, 0.9491], ["C", "4c", 0.2016, 0.6174, 0.8373], ["P", "4c", 0.1023, 0.5119, 0.1072], ["O", "4c", 0.068, 0.2887, 0.0776], ["O", "4c", 0.0753, 0.728, 0.0386], ["O", "4c", 0.1198, 0.5461, 0.2483], ["O", "4c", 0.1689, 0.4745, 0.1026], ["N", "4c", 0.0015, 0.961, 0.7936], ["H", "4c", 0.0424, 0.2871, 0.457], ["H", "4c", 0.0413, 0.2811, 0.25], ["H", "4c", 0.0433, 0.6101, 0.6143], ["H", "4c", 0.0437, 0.6392, 0.8206], ["H", "4c", 0.127, 0.1195, 0.9523], ["H", "4c", 0.1233, 0.5915, 0.4589], ["H", "4c", 0.1325, 0.0905, 0.7512], ["H", "4c", 0.1685, 0.9235, 0.5984], ["H", "4c", 0.1719, 0.9242, 0.1893], ["H", "4c", 0.1817, 0.4082, 0.6784], ["H", "4c", 0.2155, 0.7865, 1.0064], ["H", "4c", 0.2176, 0.2529, 0.5326], ["H", "4c", 0.2178, 0.2514, 0.3282], ["H", "4c", 0.2239, 0.7557, 0.8074]], "relaxed_in": "r²SCAN+rVV10", "starting_structure": "a measured one from the Crystallography Open Database"}, "ground_state": {"method": "r²SCAN+rVV10", "program": "dft", "energy_above_hull_meV_per_atom": 202, "magnetic_order": "none"}, "notes_on_the_results": {"notes": ["Electrons, whose edge lies at the zone-boundary point k = (0.5, 0.5, −0.5): 2.01 mₑ along b, 21.6 along c and 14000 normal to the bc plane, with a harmonic mean of 5.51. Within the layers the mass runs from 2.01 mₑ along b to 21.6 along c, with a harmonic mean of 3.68. Their density-of-states mass, with all bands and valleys, is 5.56 mₑ. At the edge's own wavevector, the next band lies 1.25 eV higher. Among the states within 0.1 eV of the edge, that vertical distance falls to about 1.02 eV.", "Holes, whose edge lies at the zone-boundary point k = (1, 0, 0): 6.06 mₑ along b, 650 at 29° from the normal to the ab plane and 4900 at 7° from [10−1], with a harmonic mean of 18.0. Within the layers the mass runs from 6.06 mₑ along b to 1300 along c, with a harmonic mean of 12.1, or 10.8 with the heavier counted as 50. Their density-of-states mass, with all bands and valleys, is 9.86 mₑ. At the edge's own wavevector, the next band lies 0.34 eV lower. Among the states within 0.1 eV of the edge, that vertical distance falls to about 0.11 eV.", "The remaining notes are on the crystal's structure and ground state.", "Its volume ends 5% smaller than in the measured structure from which it began. The calculation leaves out thermal and zero-point expansion."], "on_the_method": {"known_error": "We have no test on bands as narrow as its electrons' and holes', whose masses depend strongly on the functional, and whose real carriers often hop as small polarons."}}, "run_times": {"this_property": ["r²SCAN+rVV10 single point with band energies, 5 runs (75 atoms, 15 k-points): from 18 s (bands at 2 k-points) to 3.3 min (bands at 320 k-points) on 16 vCPUs (AMD EPYC), summing to 10 min.", "BoltzTraP2, band interpolation and Boltzmann transport (75 atoms, 5 bands, 148 irreducible k-points): 3 s on 4 vCPUs (AMD EPYC).", "Together these used 2.7 vCPU-hours."]}}